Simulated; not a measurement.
{"formula": "TaNb2W2Mo4", "space_group": "C2/m", "property": "Bader charges", "method": {"name": "r²SCAN, with Bader's analysis of the density", "program": "our DFT code", "known_error": "In our tests on over 100 crystals, our DFT code's and VASP's mean charges of an element differed by 0.01 e in the median, and by about 0.3 e at most, in perchlorates, where our DFT code's match a calculation with all the electrons."}, "notes": ["A Bader charge is not an oxidation state: in a salt it's usually smaller, and in an alloy it also counts how the atoms share the space.", "Our own script averages the atoms' charges, and gives any maximum of the density on a bond between two like atoms of a non-metal or metalloid to those atoms.", "Electrons between the atoms, as in an electride, count as an atom's unless the density has a maximum there.", "The values leave out spin–orbit coupling."], "values": {"mean_charges_e": {"Ta": 0.35, "Nb": 0.43, "W": -0.32, "Mo": -0.14}, "mean_basin_volumes_Å3": {"Ta": 16.1, "Nb": 15.1, "W": 17.9, "Mo": 16.3}}, "structure": {"cell": {"a": 13.646, "b": 3.195, "c": 7.13, "beta": 108.58}, "sites": [["Ta", "2a", 0, 0, 0], ["Nb", "4i", 0.3323, 0, 0.9986], ["W", "4i", 0.1096, 0, 0.6611], ["Mo", "4i", 0.2229, 0, 0.3397], ["Mo", "4i", 0.4435, 0, 0.6609]], "relaxed_in": "r²SCAN", "starting_structure": "a calculated one from the Alexandria database"}, "ground_state": {"method": "r²SCAN", "program": "our DFT code", "energy_above_hull_meV_per_atom": 62, "magnetic_order": "none"}, "run_times": {"this_property": ["Our DFT code, r²SCAN single point with Bader charges (9 atoms, 648 k-points): 17 s on 16 vCPUs (AMD EPYC)."]}}